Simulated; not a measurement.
{"material": "amorphous Al₇₃Si₁₆Zr₁₁ oxide", "nominal_atomic_percent": {"Al": 27.7, "O": 62.05, "Si": 6.07, "Zr": 4.17}, "how_its_cells_were_made": "The learned potential PET-MAD-S 1.6 cooled 6 melts of about 101 atoms (starting temperature 3200 to 3500 K) at 70 to 76 K/ps, with its pressure corrected to DFT's, to 45% of their starting temperature, and then to 300 K in a few ps. VASP, in r²SCAN+rVV10 without spin, then relaxed each glass's atoms and volume at 0 K. Springs kept the hot anions from pairing. So fast a quench leaves more disorder than a real glass has, and the composition may really crystallise or unmix.", "cell": "Number 5 of 6. One cell's values scatter about the glass's.", "atoms_in_the_cell": {"Al": 28, "O": 62, "Si": 6, "Zr": 4}, "structure": {"method": "A learned potential's quench, last relaxed in r²SCAN+rVV10 by our DFT code.", "cubic_cell_side_angstrom": 10.644, "positions_angstrom": {"Al": [[7.05, 6.28, 9.11], [6.41, 10.51, 5.19], [7.55, 0.05, 1.46], [5.38, 9.47, 2.24], [8.55, 0.87, 4.28], [3.72, 10.28, 10.07], [10.11, 1.53, 0.61], [4.62, 4.78, 10.61], [7.3, 4.61, 2.18], [0.61, 10.2, 10.06], [5.49, 2.57, 6.34], [7.13, 8.35, 6.86], [9.49, 7.86, 8.62], [5.23, 6.87, 1.38], [0.14, 2.75, 8.85], [8.15, 7.44, 1.01], [4.65, 1.59, 0.89], [4.99, 7.41, 4.65], [10.11, 9.62, 2.5], [0.12, 2.53, 5.79], [5.73, 2.0, 3.34], [3.51, 2.78, 9.31], [4.32, 4.62, 3.2], [9.15, 4.46, 10.36], [3.08, 2.12, 3.99], [0.1, 6.63, 1.46], [9.44, 5.05, 7.49], [7.49, 2.2, 10.43]], "O": [[7.05, 1.67, 4.49], [4.1, 2.85, 7.51], [8.26, 10.28, 5.46], [2.21, 4.81, 6.84], [6.64, 6.66, 7.41], [8.66, 4.24, 3.18], [3.58, 8.34, 5.45], [6.1, 8.76, 5.51], [6.96, 9.03, 1.36], [0.07, 9.55, 4.18], [5.93, 3.86, 3.04], [0.3, 4.42, 9.69], [2.78, 3.82, 3.58], [3.98, 7.8, 0.48], [4.11, 2.02, 2.47], [2.0, 8.57, 2.21], [1.37, 6.97, 0.17], [6.99, 9.55, 8.1], [6.45, 1.48, 1.49], [5.92, 0.84, 6.7], [9.67, 8.08, 1.77], [10.4, 2.74, 1.87], [1.57, 9.44, 6.38], [6.32, 4.05, 6.56], [8.53, 0.77, 0.28], [6.95, 6.37, 1.8], [7.6, 3.83, 0.61], [8.89, 8.21, 6.99], [10.39, 1.01, 6.67], [0.15, 10.5, 1.14], [9.35, 5.87, 0.77], [2.56, 7.38, 7.96], [4.97, 7.92, 2.89], [1.98, 2.41, 5.71], [10.44, 9.29, 8.81], [8.67, 10.62, 2.79], [6.5, 1.37, 9.21], [3.81, 5.98, 4.26], [6.28, 6.21, 4.89], [4.96, 3.09, 10.48], [3.2, 4.61, 9.6], [1.9, 2.71, 8.36], [4.62, 2.33, 4.86], [2.19, 9.4, 10.3], [4.31, 5.36, 1.59], [10.45, 6.42, 8.12], [0.26, 3.99, 4.52], [8.54, 5.4, 6.08], [10.27, 3.51, 7.24], [0.49, 1.27, 9.8], [5.71, 6.06, 10.17], [3.31, 1.34, 10.28], [4.55, 10.23, 8.6], [0.91, 6.0, 2.82], [4.6, 10.37, 0.95], [9.2, 2.74, 9.81], [5.63, 10.58, 3.56], [8.15, 7.55, 9.8], [8.28, 5.04, 8.86], [2.45, 0.49, 3.9], [9.84, 1.99, 4.3], [1.39, 7.13, 5.5]], "Si": [[6.02, 0.16, 8.24], [9.96, 3.36, 3.31], [2.44, 8.12, 0.71], [6.94, 5.47, 6.13], [2.34, 7.99, 6.51], [2.57, 3.23, 6.97]], "Zr": [[1.76, 5.44, 4.44], [1.67, 5.73, 8.81], [10.15, 9.79, 6.37], [2.1, 9.32, 4.14]]}}, "density": {"method": "The volume that VASP's r²SCAN+rVV10 gave after the learned potential's quench.", "known_error": "It was 4% from the measured density (root mean square) in 45 oxide glasses and dense films.", "g_per_cm3": 3.14}, "thermal_conductivity": {"method": "Calculated by the harmonic theory of Allen and Feldman, in r²SCAN+rVV10 without spin, by our plane-wave PAW DFT code. That relaxed the cell's atoms again at its volume, to 0.003 eV/Å, and found its force constants by perturbation theory, at 500 eV and Γ. They were interpolated to 4×4×4 wavevectors, with the long-ranged forces of the Born charges. A mode's diffusivity sums its couplings to the others by the heat flux, and we gave that sum's delta function a Gaussian's standard deviation of 1.5 meV, which is four spacings of the lower half of the modes. The modes have Bose–Einstein statistics, and the structure is frozen at every temperature. Anharmonicity, the long free paths of sound waves, any electrons' heat and a film's interfaces are left out.", "known_error": "It usually reads low, and it failed its check on films. For about 55 bulk oxide glasses at room temperature, it gave a median 0.8 of the measured value, and 0.65 to 1.1 for eight in ten. About a quarter of those were measured as diffusivities, which we multiplied by our own heat capacities. For 19 oxide and nitride films the median was 0.8 too, but that range was 0.5 to 1.6, and it predicted the changes between one laboratory's films no better than assuming none. In–Zn and In–Ga–Zn oxides read 0.45 to 0.75, and no oxide of Hf or Zr could be checked. Other temperatures are nearly unchecked, and the cold values can be much lower still, as Si₃N₄'s was at 100 K.", "at_300_k_w_per_m_k": 1.14, "along_x_y_and_z_at_300_k_w_per_m_k": [1.11, 1.23, 1.08], "by_temperature_w_per_m_k": {"100 K": 0.467, "150 K": 0.714, "200 K": 0.901, "250 K": 1.04, "300 K": 1.14, "400 K": 1.28, "500 K": 1.36, "600 K": 1.4}}, "dielectric_response": {"method": "Perturbation theory in r²SCAN+rVV10 by our DFT code, on a shifted 2×2×2 mesh, with the ions' part from the harmonic modes at Γ. One soft mode can dominate that part in a cell.", "known_error": "These weren't themselves checked against measurements. In 356 oxide cells both constants were a median 2% above those of a method in VASP, whose static constant erred by about 25% against measured oxides. That one was 1.6 to 1.8 times too high for five of nine films with much La or Zr, and only 0.4 to 0.6 of the four highest measured constants, those of Nb₂O₅, SrTa₂O₆, LaLuO₃ and a bismuth borate.", "electronic_dielectric_constant": 2.8, "static_dielectric_constant": 8.18, "mean_born_charges_e": {"Al": 2.79, "O": -1.86, "Si": 3.16, "Zr": 4.48}}, "run_times": ["r²SCAN+rVV10 relaxation, perturbation theory with a field and Allen–Feldman sums in our DFT code (100 atoms): 414 s on 16 vCPUs (AMD EPYC)."]}